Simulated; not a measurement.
{"formula": "RbCu2VS4", "space_group": "Ama2", "property": "second-order optical susceptibility", "method": {"name": "r²SCAN perturbation theory to third order, for the electrons at low frequency with the ions held", "program": "The DFT code, with our own scripts for the figures over directions", "known_error": "In our tests on CdTe, ZnGeP₂, GaAs and ZnO, whose gaps in r²SCAN are under 1.5 eV, the largest entries were 1.2, 1.2, 1.35 and 3.2 times those measured with infrared light (ZnO's by Zu et al., arXiv:2304.14532), and a smaller entry was far rougher."}, "notes": ["The response has local fields but no excitons, and keeps r²SCAN's own gap, which is about 1.3 eV on its k-mesh, though a mesh can miss the band edges.", "d is half of χ⁽²⁾, in Voigt's notation with x, y and z along a, b and c. Symmetry, and Kleinman's at low frequency, gives the entries that aren't listed, and all change sign in the inverted crystal.", "A powder's d is Kurtz and Perry's root mean square over orientations, which ignores phase matching. The largest d is a size, without its sign.", "Copper's filled 3d levels lie too high in r²SCAN, which often makes the gap far too narrow, so the electrons' response may be several times too large.", "The remaining notes are on the crystal's structure and ground state.", "r²SCAN puts Cu's and Ag's filled d levels too high, so such a compound's gap is typically 0.6 to 1.1 eV too narrow, and can close."], "values": {"powder_d_pm_per_V": 7.86, "largest_d_with_pump_and_harmonic_polarised_alike_pm_per_V": 12.8, "light_polarised_for_that_d": "at θ = 43° from z and φ = 90° from x", "d_pm_per_V": {"d33": -9.85, "d32": -8.78, "d31": 6.02}, "refractive_indices_for_light_polarised": {"along a": 2.276, "along b": 2.176, "along c": 2.509}, "miller_ratio_pm_per_V": 0.092}, "structure": {"cell": {"a": 7.404, "b": 18.397, "c": 5.391}, "sites": [["Rb", "4b", 0.25, 0.1826, 0], ["Cu", "4a", 0, 0, 0.2629], ["Cu", "4b", 0.25, 0.396, 0.2464], ["V", "4b", 0.25, 0.3934, 0.7468], ["S", "4b", 0.25, 0.2991, 0.5096], ["S", "4b", 0.25, 0.4927, 0.5137], ["S", "8c", 0.0095, 0.3942, 0.9814]], "relaxed_in": "r²SCAN", "starting_structure": "a measured one from the Crystallography Open Database"}, "ground_state": {"method": "r²SCAN", "program": "dft", "energy_above_hull_meV_per_atom": 0, "magnetic_order": "none"}, "notes_on_the_results": {"notes": ["Miller's ratio is the powder's d over the cube of the mean linear susceptibility. The run bounds its own numerical error at 0.01 pm/V in an entry of d."]}, "run_times": {"this_property": ["r²SCAN DFPT Raman tensors and χ⁽²⁾ with their ground state (16 atoms, 75 k-points, 180-point k-mesh for the density and further k-points of its own for the field's response): 4.5 min on 16 vCPUs (Intel Xeon)."]}}